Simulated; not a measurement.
{"formula": "Co5Pt4", "space_group": "I4/mmm", "property": "electric field gradients and quadrupole couplings", "method": {"name": "r²SCAN", "program": "dft", "known_error": "These runs use the DFT code's usual PAW data, as the ground state did."}, "notes": ["The gradients are for atoms at rest. Vzz is the tensor's principal value of largest size. A coupling is the size of eQVzz/h, for the isotope's tabulated quadrupole moment Q (Stone, IAEA, INDC(NDS)-0833, 2021). A site's number counts its element's sites in the structure's order.", "Spin–orbit coupling is left out, which can move the gradients at and beside Pt. In our tests it moved some heavy elements' by next to nothing, and Bi's in Bi₂Se₃ by over half.", "We haven't compared a gradient at Pt with measurement, so the known error doesn't cover it.", "The gradients are those of the magnetic state, whose order, uneven filling of the orbitals or slight distortion can give a site a gradient or an asymmetry that the structure's symmetry forbids. Where it makes a site's atoms differ, the largest is given. An NQR line leaves out the hyperfine field of that order, which would split it.", "The remaining notes are on the crystal's structure and ground state.", "r²SCAN puts the magnetic metals Cr, Fe and Co too low in energy beside many of their compounds, so one that has been made can seem unstable, most of all where that element is among its competing phases.", "r²SCAN can give a metal moments that are too large, or that the real one lacks, and can choose the wrong order."], "caution": "Some of these results are doubtful; see the notes after them.", "structure": {"cell": {"a": 7.86, "c": 3.794}, "sites": [["Co", "2a", 0, 0, 0], ["Co", "8h", 0.3431, 0.3431, 0], ["Pt", "8i", 0.3201, 0, 0]], "relaxed_in": "r²SCAN", "starting_structure": "a calculated one from the Alexandria database"}, "values": {"sites": {"Co1": {"Vzz_1e21_V_per_m2": 3.2, "asymmetry": 0.0, "isotope": "59Co", "quadrupole_coupling_size_MHz": 32.5, "highest_NQR_line_MHz": 6.95}, "Co2": {"Vzz_1e21_V_per_m2": -2.71, "asymmetry": 0.35, "isotope": "59Co", "quadrupole_coupling_size_MHz": 27.5, "highest_NQR_line_MHz": 5.83}, "Pt": {"Vzz_1e21_V_per_m2": -4.04, "asymmetry": 0.93, "Vzz_axis": "along c"}}}, "ground_state": {"method": "r²SCAN", "program": "dft", "energy_above_hull_meV_per_atom": 22, "magnetic_order": "ferromagnetic"}, "notes_on_the_results": {"notes": ["By Löwdin's projections in the DFT code, Pt's d orbitals hold 9.06 electrons, and dxy + dx²−y² − (dxz + dyz)/2 − dz² is +0.01, with z along the axis of Vzz. These counts move charge from anions to cations, so they compare only between sites with like neighbours, and to about 0.03 electron. A positive imbalance makes Vzz more positive, but uneven p orbitals, which aren't counted, often outweigh it.", "The gradient at Pt is what is left of large parts that cancel.", "At Co1 and Co2, a coarser mesh of k-points may change the gradient by up to a quarter, or by 0.04 × 10²¹ V/m² where it is small.", "Where the asymmetry is near 1, Vzz's sign and axis say little."]}, "run_times": {"this_property": ["r²SCAN single point with electric field gradients (9 atoms, 3,993 k-points, spin-polarised): 85 s on 16 vCPUs (Intel Xeon).", "r²SCAN single point with electric field gradients on a coarser k-mesh as a check (9 atoms, 1,536 k-points, spin-polarised): 2.3 min on 4 vCPUs (Intel Xeon).", "r²SCAN single point (9 atoms, 1,029 k-points, spin-polarised): 55 s on 16 vCPUs (AMD EPYC).", "Together these used 46 vCPU-minutes."]}}